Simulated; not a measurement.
{"formula": "AcHI", "space_group": "R-3m", "property": "electric field gradients and quadrupole couplings", "method": {"name": "r²SCAN+rVV10", "program": "dft", "known_error": "In our tests on 74 crystals, 83 quadrupole couplings of various elements lay typically 10% from the measured ones, and within 25% four times in five, though small ones can be far off."}, "notes": ["The gradients are for atoms at rest. Vzz is the tensor's principal value of largest size. A coupling is the size of eQVzz/h, for the isotope's tabulated quadrupole moment Q (Stone, IAEA, INDC(NDS)-0833, 2021).", "Spin–orbit coupling is left out, which can move the gradients at and beside I. In our tests it moved some heavy elements' by next to nothing, and Bi's in Bi₂Se₃ by over half.", "We haven't compared a gradient at Ac with measurement, so the known error doesn't cover it.", "Our tests had no ²H."], "caution": "Some of these results are doubtful; see the notes after them.", "structure": {"cell": {"a": 4.358, "c": 32.766}, "sites": [["Ac", "6c", 0, 0, 0.1196], ["H", "6c", 0, 0, 0.1967], ["I", "6c", 0, 0, 0.3849]], "relaxed_in": "r²SCAN+rVV10", "starting_structure": "a calculated one from the Alexandria database"}, "values": {"sites": {"Ac": {"Vzz_1e21_V_per_m2": 0.61, "asymmetry": 0.0}, "H": {"Vzz_1e21_V_per_m2": 0.02}, "I": {"Vzz_1e21_V_per_m2": 4.65, "asymmetry": 0.0, "Vzz_axis": "along c", "isotope": "127I", "quadrupole_coupling_size_MHz": 77.4, "highest_NQR_line_MHz": 23.2}}}, "ground_state": {"method": "r²SCAN+rVV10", "program": "dft", "energy_above_hull_meV_per_atom": 0, "magnetic_order": "none"}, "notes_on_the_results": {"notes": ["By Löwdin's projections, I's p orbital along the axis of Vzz holds 1.71 electrons, and the two across it 1.73 each on average. These counts move charge from anions to cations, so they compare only between sites with like neighbours, and to about 0.03 electron. In our tests an imbalance of under 0.2 electron followed the gradient poorly.", "At Ac and H, a coarser mesh of k-points may change the gradient by up to a quarter, or by 0.04 × 10²¹ V/m² where it is small.", "At H the asymmetry comes out as 0.00, and 2H's coupling and highest NQR line as 0.0017 and 0.0013 MHz. Only Vzz is given as a value, and it shows only that the gradient is near zero, since in a metal so small a one may be mostly the k-mesh's noise."]}, "run_times": {"this_property": ["r²SCAN+rVV10 single point with electric field gradients, 2 runs (6 atoms): 5 s (1,323 k-points) and 17 s (2,700 k-points) on 16 vCPUs.", "r²SCAN+rVV10 single point (6 atoms, 578 k-points): 72 s on 4 vCPUs (Intel Xeon).", "Together these used 11 vCPU-minutes."]}}